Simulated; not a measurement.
{"property": "adsorption energy", "adsorbate": "BuSH", "adsorbate_name": "butanethiol", "adsorbate_formula": "C4H10S", "surface": "bare NiSi(010), in the setting Pnma, whose b is the shortest axis", "series": ["Adsorption of H2S and the thiols, RSH, on bare NiSi(010), in the setting Pnma, whose b is the shortest axis, changing the group R", "Adsorption of BuSH on bare silicides and aluminides, changing the compound"], "definition": "The energy of the slab with one adsorbate, less those of the relaxed clean slab and the free adsorbate, so that a negative one means binding. It has no zero-point, thermal or spin–orbit term.", "method": "Plane-wave PAW DFT, with a dipole correction and Gaussian smearing of 0.2 eV, extrapolated to none. r²SCAN+rVV10 relaxed the slabs at a cutoff of 570 eV with a shifted 2×2 mesh, and their energies are single points with a shifted 3×3 mesh. rev-vdW-DF2 and vdW-DF2 each relaxed the lowest structure and its references again, with no search of its own (so a looser form may be lower in it) and with the slab scaled to its own lattice, at 510 eV (570 for vdW-DF2). The free adsorbate is in a box, at Γ with 0.01 eV of smearing, relaxed from a conformer that the learned potential OrbMol chose. The DFT code's cutoffs are the middle of a smooth edge, and its single points have its search for lower electronic states. The slab's runs have no spin.", "slab": "The slab was cut from the bulk crystal, with 5 atomic layers. The lowest 2 are held at the bulk's places. Its cell has 40 Ni and 40 Si, and one adsorbate on one side, which is 0.89 per nm².", "search": "The learned potential PET-MAD with D3 and another learned potential proposed poses from 240 starts and 48 further moves. DFT took a few steps in 13 trials, and went on to relax 7. The search was for the whole molecule, and didn't look for its reactions, whose products may lie much lower. Starts were put in contact, so a barrier may lie between the gas and a structure here.", "known_errors": "This sort of face wasn't checked against measurements. On others r²SCAN+rVV10 mostly bound small adsorbates too strongly, with mean errors of 23% for atoms, radicals and CO on bare metals, 31% for other molecules there and 41% on bare conducting compounds. Against the RPA on its own structures, on Cu, Ru, Mo and TiN, r²SCAN+rVV10 bound molecules more strongly by 0.42 eV on average (44%, in 38 cases), and atoms and radicals by 0.45 eV (12%, in 17). rev-vdW-DF2 did so by 21% and 13%. In 70 random cases, two searches that were at least as thorough as this one differed by over 0.05 eV in five (by up to 1.2 eV, or about 50%), and in a sixth only one of them found a minimum with the molecule whole. So a lower structure is missed in a few per cent or more. In 25 cases, 1.3 to 2 times the area moved the energy by 0.02 eV on average (1%), and 0.19 at most. On ten metallic faces two more held layers moved CO's and O's energies by 0.06 eV on average (2%), and by 0.13 at most.", "notes": ["This five-layer slab takes a (1×2) distortion of up to 0.5 Å, which is calculated and not a measured one, and an adsorbate can change it.", "The energies here count from a higher, metastable form."], "doubts": ["Some of these results are doubtful; see the notes after them."], "adsorption_energy_eV": {"r²SCAN+rVV10": -1.36, "rev-vdW-DF2": -1.18, "vdW-DF2": -0.67}, "agreement": "The 3 functionals agree on the sign. They span 0.69 eV, or 51% of r²SCAN+rVV10's value.", "lower_product_from_another_start": {"about": "So in r²SCAN+rVV10 the whole adsorbate is at best metastable. The barrier to this wasn't calculated and may be high, and other products may lie lower.", "binding": "It is split into C4H9S (bonded to the surface's Si) and H (bonded to the surface's Si). Within the adsorbate 1 S–H bond opened.", "energy_from_the_same_zero_eV": {"r²SCAN+rVV10": -2.46, "rev-vdW-DF2": -2.25, "vdW-DF2": -1.69}}, "log10_of_the_desorption_rate_per_s": {"about": "Only an estimate, which takes the binding energy for the barrier. Its prefactor of 1e16 per second is assumed, and could be off by two or three powers of ten. Each 0.1 eV of error in the energy is about another, and r²SCAN+rVV10 mostly binds too strongly, so the true rate is probably higher, and may lie outside the range. A reaction may come first.", "150 °C": {"r²SCAN+rVV10": 0, "range_over_the_functionals": [0, 8]}, "300 °C": {"r²SCAN+rVV10": 4, "range_over_the_functionals": [4, 10]}}, "in_r²SCAN+rVV10": {"geometry": {"about": "A bond here is a distance within 0.4 Å of the sum of two covalent radii, or 0.3 Å with H.", "binding": "Its S is bonded to 1 Ni of the surface.", "bonds_to_the_surface": {"adsorbate S (which had bonds to 1 C and 1 H) to surface Ni": {"ang": [2.25], "bond_index_ICOBI": [0.31]}}, "height_of_its_lowest_S_over_the_outermost_Ni_and_Si_ang": 2.49, "its_most_changed_bonds_free_and_adsorbed_ang": {"S–C": [[1.82, 1.831]]}, "angles_free_and_adsorbed_deg": {"at its bonded S": [[96.6], [96.2]]}, "largest_move_in_the_slab_but_for_H_ang": {"Ni": 0.3}, "shortest_distance_to_its_periodic_images_ang": 5.85}, "parts_of_the_energy_eV": {"straining_the_slab": 0.16, "straining_the_adsorbate": 0.05, "between_its_periodic_images_without_the_slab": -0.01, "joining_the_two_in_those_shapes": -1.56}, "rVV10's_term_within_the_whole_eV": -0.45, "bader_charges_e": {"net_on_the_adsorbate's_atoms": 0.06, "at_its_closest_bonds_before_and_after": {"adsorbate S (which had bonds to 1 C and 1 H)": [0.0, 0.01], "surface Ni": [-0.53, -0.29]}}, "dipole_of_the_free_adsorbate_debye": 1.87, "work_function_clean_and_covered_eV": [4.81, 3.96], "d_band_centre_of_the_clean_site_from_the_fermi_level_eV": {"Ni": -1.97}, "other_relaxed_structures": [{"binding": "Its S is bonded to 1 Si of the surface.", "closest_bonds": ["adsorbate S (which had bonds to 1 C and 1 H) to surface Si, 2.33 Å"], "energy_from_the_same_zero_eV": -1.34}, {"binding": "Its S is bonded to 1 Si of the surface.", "closest_bonds": ["adsorbate S (which had bonds to 1 C and 1 H) to surface Si, 2.33 Å"], "energy_from_the_same_zero_eV": -1.3}], "structure": {"about": "In Å, from the slab's nearest atom, with z along the outward normal.", "cell_ang": [[10.179, 0.0, 0.0], [0.0, 11.095, 0.0], [0.0, 0.0, 28.0]], "adsorbate": ["C 1.74 5.02 3.21", "C 0.47 4.19 3.31", "C 0.67 2.77 2.77", "C -0.64 2.01 2.70", "S -0.36 0.27 2.21", "H 2.57 4.55 3.75", "H 2.06 5.12 2.16", "H 1.60 6.02 3.60", "H -0.32 4.68 2.74", "H 0.13 4.14 4.35", "H 1.11 2.84 1.76", "H 1.40 2.23 3.39", "H -1.32 2.46 1.98", "H -1.12 1.97 3.68", "H -1.65 -0.12 2.32"], "nearest_atoms_of_the_slab": ["Ni 0.00 0.00 0.00", "Ni 2.55 5.70 -0.24", "Si 1.67 1.46 -0.39", "Ni -2.51 -0.67 -0.36", "Si -0.85 4.30 -0.28", "Si -3.38 1.52 -0.27", "Si 4.25 4.27 -0.25", "Si -0.75 -2.22 -0.32", "Ni 0.04 6.48 -0.34", "Ni 0.11 2.64 -1.66", "Si 1.86 7.93 -0.27", "Ni 2.65 3.19 -1.64", "Ni -2.43 3.18 -1.64", "Ni -2.55 5.72 -0.26"]}}, "as_the_other_functionals_relaxed_it": {"rev-vdW-DF2": {"lattice_longer_by_percent": 0.9, "binding": "Its S is bonded to 1 Ni of the surface. Within the slab 3 Ni–Si bonds formed.", "bond_from_its_S_to_Ni_ang": 2.28, "clean_slab's_largest_move_from_r²SCAN+rVV10's_scaled_one_ang": 0.5}, "vdW-DF2": {"lattice_longer_by_percent": 4.0, "bond_from_its_S_to_Ni_ang": 2.47, "clean_slab's_largest_move_from_r²SCAN+rVV10's_scaled_one_ang": 0.5}}, "orbital_levels_from_the_vacuum_eV": {"about": "An empty level within 1.2 eV of the vacuum is left out.", "r²SCAN+rVV10": {"free_adsorbate": {"highest_filled": -5.72}}}, "notes_on_the_results": {"doubts": ["In rev-vdW-DF2 an atom of the slab far from the adsorbate moved by 0.4 Å, so that value may depend on the size of the cell, and compare two forms of the slab."]}, "runs_below": "They are those on the slab with its adsorbate, and any that ran out of memory. The references' had like inputs, and are left out with their warnings. The first steps were stopped after six on purpose, which the DFT code can call a failure.", "run_times": ["relaxations with a learned potential, and not DFT (95 atoms): 31 s on one shared H100.", "search for poses with the learned potential PET-MAD-S 1.6.0 and D3 (95 atoms): 1,060 s on 16 vCPUs (AMD EPYC).", "r²SCAN+rVV10 first steps from several poses in the DFT code, 4 runs (95 atoms): 387 to 3,990 s each on 8 vCPUs (AMD EPYC, Intel Xeon).", "r²SCAN+rVV10 relaxation, 7 runs (95 atoms): 88 to 1,280 s each on 8 vCPUs (AMD EPYC, Intel Xeon).", "run in the DFT code that needed more memory, 2 runs: 513 to 1,264 s each on 8 vCPUs (Intel Xeon).", "r²SCAN+rVV10 single point, 2 runs (95 atoms): 545 to 2,032 s each on 16 vCPUs (Intel Xeon).", "r²SCAN+rVV10 single point, 4 runs (95 atoms): 360 to 1,141 s each on 8 vCPUs (AMD EPYC, Intel Xeon).", "rev-vdW-DF2 relaxation, 2 runs (95 atoms): 835 to 998 s each on 8 vCPUs (AMD EPYC, Intel Xeon).", "rev-vdW-DF2 single point, 2 runs (95 atoms): 74 to 98 s each on 8 vCPUs (AMD EPYC).", "vdW-DF2 relaxation, 2 runs (95 atoms): 898 to 1,203 s each on 8 vCPUs (AMD EPYC, Intel Xeon).", "vdW-DF2 single point, 2 runs (95 atoms): 175 to 185 s each on 8 vCPUs (Intel Xeon)."]}